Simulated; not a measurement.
{"reaction": "BH2Me → BHMe + H", "what": "Loss of H from methylborane as a radical, in the gas", "ligands": {"Me": "methyl"}, "about": "Each species is calculated as one uncharged molecule in vacuum, in its lowest form found, whatever its form in a real solid, liquid or vapour. Molecules are chosen to fill series, and some have never been made.", "series": ["Loss of H from MH2Me as a radical, in the gas", "Loss of X from BMeX2 as a radical, in the gas", "Loss of H from BH2Z as a radical, in the gas", "Loss of H from BHₙMe₃₋ₙ as a radical, in the gas"], "method": {"program": "The DFT code, in Gaussian basis sets, with all electrons and scalar relativity (X2C).", "structures": "Shapes, conformers and spins were searched with the learned potential OrbMol-v2. The lowest few of each spin were then relaxed in PBE0-D3(BJ), which also gave the harmonic vibrations. That used x2c-TZVPPall on C and H, and the energies' basis on other atoms.", "energies": "Single points on those structures, each with a search for lower electronic states, in x2c-TZVPPall (quadruple zeta from K on) with added diffuse functions, and with no counterpoise correction. Open shells are unrestricted, and so is a singlet where that lowers it. Each species has the spin that is lowest in ωB97M-V, which is the main method. ωB97M(2) is a double hybrid.", "CCSD(T)": "On restricted Hartree–Fock orbitals, in x2c-TZVPPall, plus MP2's change on going to x2c-QZVPPall with added diffuse functions. Hf to Hg instead have cc-pwCVTZ-PP and cc-pwCVQZ-PP, with core potentials. The valence is correlated, with any shells just under it, and the rest is frozen. It isn't extrapolated to a complete basis.", "thermal_terms": "An ideal gas at 1 bar, of rigid rotors with PBE0-D3(BJ)'s unscaled harmonic vibrations. The entropy of modes under about 100 cm⁻¹ is damped by Grimme's formula. Only one conformer counts, so entropies and free energies of floppy molecules are rough. All the methods share these terms, and the spin–orbit shift.", "charges_and_bond_orders": "Intrinsic charges and spin populations come from the DFT code's own form of intrinsic atomic orbitals, and bond orders are Wiberg–Mayer indices in similar orbitals.", "spin_orbit_coupling": "Only degenerate radicals' first-order lowering is counted, from their PBE0 orbitals, or for a free atom from the DFT code's built-in PBE atom."}, "check_against_measurements": "This reaction counts as unchecked, as the check had too few cases like it. On 36 measured main-group bond enthalpies (nearly all to H, halogens or alkyls, and none of them to Ga or In), ωB97M-V is off by a mean of 10 kJ/mol (3.1%), and passes the marks that were set beforehand.", "check_of_the_search": "Of 139 random reactions that were searched again, with 2.5 times the effort and other random starts, 0 of 263 species and 2 of 32 saddles came out over 4 kJ/mol lower. The largest fall in a barrier was 41 kJ/mol (13%). The reaction enthalpies moved by a mean of 0.1 kJ/mol (0.04%). That leaves out 1 whose repeat hadn't ended.", "products_less_reactants": {"enthalpy_at_298_K_kJ_per_mol": {"ωB97M-V": 439.8, "PBE0-D3(BJ)": 418.1, "r²SCAN-D4": 415.0, "ωB97M(2)": 437.0, "CCSD(T)": 435.3}, "agreement": "The 5 values agree on its sign. They span 25 kJ/mol, or 6% of ωB97M-V's.", "its_parts_kJ_per_mol": {"ωB97M-V electronic energy": 463.5, "spin–orbit shift": 0.0, "PBE0-D3(BJ) zero-point energy": -29.6, "heating to 298 K": 5.9}, "PBE0-D3(BJ)_entropy_at_298_K_J_per_mol_K": 115, "ωB97M-V_Gibbs_energy_at_1_bar_kJ_per_mol": {"298 K": 405, "500 K": 381, "700 K": 356}, "D3(BJ)_dispersion's_part_of_PBE0's_value_kJ_per_mol": 0.7}, "the_broken_bond_in_PBE0-D3(BJ)": {"ligand": "H", "distances_Å": {"B–H": 1.198}, "bond_order": 0.98, "relaxed_force_constant_N_per_m": 368, "ligand's_intrinsic_charge_e": 0.01, "ligand's_Bader_charge_e": -0.64, "electronic_energy_to_part_the_unrelaxed_fragments_kJ_per_mol": 445, "their_relaxation_afterwards_kJ_per_mol": {"the rest": -3, "the ligand": 0}}, "ceilings_on_the_rate": {"method": "A rough ceiling, as no path was searched: the equilibrium constant, times the rate at which the two products would rejoin if every collision of hard spheres 5 Å across did so, and at most kT/h. A barrier to rejoining, a change of spin or the need to line up makes the real rate lower, perhaps by powers of ten. It's the forward rate alone, in the high-pressure limit, so a small molecule at a reactor's pressure can be far slower, and a surface far faster. The rates aren't checked against measurements, and an error of 10 kJ/mol changes one 8-fold at 300 °C. The methods share their entropies, whose error can be tenfold too, and isn't in the spread.", "200 °C": {"log10_of_the_rate_per_s": {"ωB97M-V": -31.8, "PBE0-D3(BJ)": -29.5, "r²SCAN-D4": -29.1, "ωB97M(2)": -31.5, "CCSD(T)": -31.4}, "spread_across_methods_in_powers_of_ten": 2.7, "in_ωB97M-V": {"set_by": "the products' parting", "ΔH_kJ_per_mol": 443, "log10_of_the_prefactor_of_exp(−ΔH/RT)_per_s": 17.0}}, "300 °C": {"log10_of_the_rate_per_s": {"ωB97M-V": -23.3, "PBE0-D3(BJ)": -21.4, "r²SCAN-D4": -21.1, "ωB97M(2)": -23.1, "CCSD(T)": -22.9}, "spread_across_methods_in_powers_of_ten": 2.3, "in_ωB97M-V": {"set_by": "the products' parting", "ΔH_kJ_per_mol": 444, "log10_of_the_prefactor_of_exp(−ΔH/RT)_per_s": 17.1}}, "400 °C": {"log10_of_the_rate_per_s": {"ωB97M-V": -17.4, "PBE0-D3(BJ)": -15.7, "r²SCAN-D4": -15.4, "ωB97M(2)": -17.2, "CCSD(T)": -17.0}, "spread_across_methods_in_powers_of_ten": 1.9, "in_ωB97M-V": {"set_by": "the products' parting", "ΔH_kJ_per_mol": 445, "log10_of_the_prefactor_of_exp(−ΔH/RT)_per_s": 17.2}}}, "species": [{"species": "BH2Me", "name": "methylborane", "formula": "CH5B", "spin": "singlet", "starts_relaxed": {"by the learned potential": 24, "by DFT, until clearly higher": 3}, "in_PBE0-D3(BJ)": {"bonds_to_the_centre": [{"ligand": "H", "count": 2, "distances_Å": {"B–H": 1.198}, "bond_order": 0.98, "relaxed_force_constant_N_per_m": 368, "ligand's_intrinsic_charge_e": 0.01}, {"ligand": "Me", "count": 1, "distances_Å": {"B–C": 1.548}, "bond_order": 1.09, "relaxed_force_constant_N_per_m": 391, "ligand's_intrinsic_charge_e": -0.11}], "angles_degrees": {"C–B–H": [121], "H–B–H": [118]}, "centre's_charge_e": {"intrinsic": 0.08, "Bader": 1.94}, "dipole_moment_D": 0.7, "highest_filled_level_eV": -8.99, "orbital_gap_eV": 7.75, "zero_point_energy_kJ_per_mol": 145.9, "entropy_at_298_K_J_per_mol_K": 247, "strongest_harmonic_infrared_bands_[cm⁻¹,km/mol]": [[1060, 19], [1080, 58], [1317, 77], [2568, 110], [2642, 150]], "atoms_Å": "B 0.000 0.000 0.000; H -0.624 1.017 -0.105; H 0.833 -0.065 0.858; C -0.322 -1.224 -0.891; H 0.494 -1.937 -1.015; H -1.101 -1.757 -0.319; H -0.774 -0.989 -1.856"}}, {"species": "BHMe", "name": "hydrido(methyl)boron", "formula": "CH4B", "spin": "doublet", "⟨S²⟩_in_ωB97M-V": 0.751, "starts_relaxed": {"by the learned potential": 24, "by DFT, until clearly higher": 3}, "in_PBE0-D3(BJ)": {"bonds_to_the_centre": [{"ligand": "H", "count": 1, "distances_Å": {"B–H": 1.196}, "bond_order": 0.98, "relaxed_force_constant_N_per_m": 370, "ligand's_intrinsic_charge_e": 0.02}, {"ligand": "Me", "count": 1, "distances_Å": {"B–C": 1.535}, "bond_order": 1.12, "relaxed_force_constant_N_per_m": 394, "ligand's_intrinsic_charge_e": -0.11}], "angles_degrees": {"C–B–H": [128]}, "centre's_charge_e": {"intrinsic": 0.08, "Bader": 1.32}, "centre's_intrinsic_spin_population": 0.96, "dipole_moment_D": 1.22, "highest_filled_level_eV": -5.44, "orbital_gap_eV": 3.91, "zero_point_energy_kJ_per_mol": 116.3, "entropy_at_298_K_J_per_mol_K": 248, "strongest_harmonic_infrared_bands_[cm⁻¹,km/mol]": [[219, 11], [990, 24], [1039, 17], [1296, 43], [2623, 107]], "atoms_Å": "B 0.000 0.000 0.000; H 0.150 -0.643 -0.997; C 1.063 0.454 1.009; H 0.750 1.218 1.721; H 1.294 -0.454 1.591; H 2.008 0.751 0.539"}}, {"species": "H", "name": "hydrogen atom", "formula": "H", "smiles": "[H]", "spin": "doublet", "⟨S²⟩_in_ωB97M-V": 0.75}], "run_times": ["search over shapes, conformers and spins, with the learned potential OrbMol-v2, 2 runs (6 to 7 atoms): 15 to 18 s each on 4 vCPUs (AMD EPYC).", "PBE0-D3(BJ) relaxations and vibrations, in the DFT code, 3 runs (1 to 7 atoms): 4 to 47 s each on 4 vCPUs (AMD EPYC, Intel Xeon).", "single points in four functionals, with PBE0's charges and bond orders, in the DFT code, 3 runs (1 to 7 atoms): 7 to 35 s each on 4 vCPUs (AMD EPYC, Intel Xeon).", "CCSD(T) in a triple-zeta basis, and MP2 in a quadruple-zeta one, in the DFT code, 3 runs (1 to 7 atoms): 2 to 15 s each on 4 vCPUs (AMD EPYC).", "PBE0-D3(BJ) single points of the two unrelaxed fragments, in the DFT code (6 atoms): 5 s on 4 vCPUs (AMD EPYC)."]}